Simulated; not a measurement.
{"formula": "TlCuSe2", "space_group": "I-42d", "property": "relaxed structure and ground state", "method": {"name": "PBE", "program": "VASP 6.6.1", "in_general": "The crystal is relaxed with density functional theory in VASP, a plane-wave PAW code, using PBE, a GGA functional, with spin. DFT starts from a learned potential's guess (PET-MAD or PET-OMat) where that lies near the starting structure, and from the starting structure too where the guess goes far. A few collinear magnetic orders are tried wherever a moment survives, and the relaxation keeps the starting symmetry unless such an order lowers it. All this is at 0 K, for perfectly ordered crystals, without zero-point energy, spin–orbit coupling, a Hubbard U or long-range dispersion forces. VASP gives the energies, forces and stresses, and our own optimiser moves the atoms and the cell, with the stress corrected for the finite cutoff."}, "structure": {"cell": {"a": 5.963, "c": 12.02}, "sites": [["Tl", "4a", 0, 0, 0], ["Cu", "4b", 0, 0, 0.5], ["Se", "8d", 0.2982, 0.25, 0.125]], "relaxed_in": "PBE", "starting_structure": "a measured one from the Crystallography Open Database", "before_relaxation": {"space_group": "I-42d", "cell": {"a": 5.844, "c": 11.623}, "sites": [["Tl", "4a", 0, 0, 0], ["Cu", "4b", 0, 0, 0.5], ["Se", "8d", 0.27, 0.25, 0.125]]}}, "values": {"volume_Å3_per_atom": 26.71, "density_g_per_cm3": 6.62, "formation_energy_eV_per_atom": -0.232, "band_gap_eV": 0.0, "magnetic_order": "none"}, "measured": ["Measured at an unlisted temperature: a = 5.844 Å and c = 11.623 Å (Hahn et al., Zeitschrift für anorganische und allgemeine Chemie 271, 153, 1953; COD 1542209). The relaxed volume is 7.7% larger. In the measured cell, the relaxed fractional coordinates put every atom within 0.17 Å of its measured place."], "notes_on_the_results": {"notes": ["Relaxed TlCuSe₂: space group I-42d, 8 atoms in the primitive cell, 26.71 Å³ per atom, 6.62 g/cm³", "Neighbours: Tl has 4 Se at 2.76 Å [TlSe₄ tetrahedron, angles 107 to 114°]. Cu has 4 Se at 2.43 Å [CuSe₄ tetrahedron, angles 104 to 112°]. Se has 2 Cu at 2.43 Å (121° apart) and 2 Tl at 2.76 Å.", "DFT ends in this structure both from the starting structure and from a learned potential's guess.", "Formation energy: −0.232 eV per atom, from hcp Tl (space group P6_3/mmc), fcc Cu (space group Fm-3m) and trigonal Se (space group P3_121).", "Magnetism: no moments. No lower state came from starting with parallel spins.", "Band gap (PBE): none, as the valence and conduction bands overlap, by at least 0.09 eV. The density of states at the Fermi level, averaged over about 0.1 eV, is 0.10 per eV per atom."]}, "run_times": {"this_calculation": ["VASP, PBE single point, 5 runs (8 atoms): from 24 s (3×3×3 k-mesh, spin-polarised, light settings) to 47 s (147 k-points, spin-polarised, light settings) on 16 vCPUs, summing to 2.8 min.", "The learned potential PET-OMat, finite-difference Hessian to precondition DFT's relaxation, 2 runs (8 atoms): 7 to 8 s each on 4 vCPUs (Intel Xeon).", "VASP, PBE relaxation, 2 runs (8 atoms): 47 s (36 k-points, 4 steps) and 2.1 min (5×5×5 k-mesh, 3 steps) on 16 vCPUs.", "VASP, PBE single point with band energies (8 atoms, 200 k-points, bands at 282 k-points): 6.0 min on 16 vCPUs (AMD EPYC).", "Together these used 3.1 vCPU-hours."]}}